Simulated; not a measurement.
{"property": "capture of carriers at a defect's level", "host": "monoclinic HfO₂", "formula": "HfO2", "space_group": "P2_1/c", "defect": "In on a site of Hf next to Ti on a site of Hf", "symbol": "In_Hf–Ti_Hf", "level": "(0/-1)", "method": "Every value is calculated by DFT, and not measured, in our plane-wave PAW DFT code. Each is under its method's name: the screened hybrid HSE06; DD-r²SCAN, which is r²SCAN with a share of 1/ε∞ = 0.22 of unscreened exact exchange; the middle-range hybrid HISS; or plain r²SCAN, whose gap is too narrow. The cell has 144 sites, on r²SCAN's lattice, with one mean-value k-point and smooth cutoffs centred on 510 eV (HSE06 and HISS) and 540 eV (DD-r²SCAN and r²SCAN). Each charge's start came from a search of many sites, shapes and spins in r²SCAN and HSE06, on an earlier build. HSE06 relaxed those starts. To find two states that a downhill path joins, one charge's structure is then given the other charge and relaxed. Each method relaxed both states at those spins, and followed each along the line through the minima, with closed shells kept unpolarised. Lower electronic states were searched for at both minima's structures, and not at the other points. The points take a looser SCF tolerance than the default, which moved a test's energy by under 0.2 meV. Where the carrier leaves its orbital on the defect, the difference of the two curves is extended as a straight line. Levels have Kumagai and Oba's correction (Phys. Rev. B 89, 195205), and count from that method's own band edges. The ions beyond the cell are added, as a second vibration that a point charge displaces, to the relaxation energies, Huang–Rhys factors, light, barriers and cross-sections. Cross-sections follow Alkauskas, Yan and Van de Walle (Phys. Rev. B 90, 075202), on each method's anharmonic curves. All take HSE06's electron–phonon coupling with the bands within 26 meV of the edge, uncorrected for the cell's charge, and a point charge's Sommerfeld factor at HSE06's harmonic mean mass. That analysis is by our own code. There is no spin–orbit coupling, dispersion term, vibrational entropy or narrowing of the gap by vibrations.", "lab_check": {"result": "This kind missed most of the marks that were set before it was compared with measurements. Only its levels passed. The figures are HSE06's, mostly for Si, Ge and GaN, and no gate oxide or silicon nitride was checked.", "levels": "Passed in HSE06 and DD-r²SCAN, and missed in the other two. 55 of 57 were found, and missed by 0.13 eV on average (10% of the gap), and by up to 0.67. DD-r²SCAN's missed by 0.13, HISS's by 0.18 and r²SCAN's by 0.28. Differences within a host missed by 0.14 eV, which is 90% of their mean size, though those over 0.2 eV had the right sign in 93% of pairs. The only three in oxides (Ga₂O₃ and ZnO) were all about 0.4 eV too shallow (34 to 71% of their depth). HSE06's gaps of GaN and AlN are 8% too narrow, and the other hybrids' 5 to 16% too wide. Oxides' gaps may be further off.", "relaxation_energies": "Missed. 20 were too large by 0.17 eV on average (53% of the measured mean), as an offset and not a factor, and the other hybrids' were larger still. In GaN about 0.07 eV of that comes from how the measured ones are defined. Changes within a host were good to 28%, and those over 0.1 eV had the right sign in 96% of pairs. Ten phonon energies were 37% too low, largely as they leave out the ions beyond the cell.", "light": "Missed. All 16 energies were too low, by 0.45 eV on average (17%; DD-r²SCAN's missed by 12% and HISS's by 11%) and by up to 1.3 in ZnO, though changes over 0.2 eV within a host all had the right sign. Ten widths in GaN were within 11% on average, but their order was unreliable.", "cross_sections": "Missed badly. 30 of 44 got a value. The 16 that release under three times their relaxation energy were off by a median factor of 10, and by up to 10⁵. The other 14 were off by a median factor of about 6,000, and by up to 10¹⁰ or more, nearly all too low, as were all 7 at attractive centres.", "barriers": "Missed. The cross-sections' own had a value for only 11, which missed by 0.02 eV on average, or as much as their size. Of the 16 classical barriers on the curves, 8 were under 0.1 eV, and the rest were 0.12 to 2.3 eV. So a high barrier or a small cross-section here doesn't show that the real capture is slow."}, "known_error": "A random sample, of 69 levels of 25 defects, was repeated in HSE06 in a cell about twice as large, at one k-point. In gaps over 2 eV the levels moved by 0.3% of the gap on average, the relaxation energies by 1.5% of their mean and the barriers by 5% of theirs. In narrower gaps those were 1.3%, 7% and 27%, the last mostly in a few cases. Cross-sections typically moved under twofold, but at worst by over 10⁵ (in Ge). By the later, fuller set of those repeats, about one in nine distances between the minima, and one in seven Huang–Rhys factors, moved by 10% or more. Searching 26 crossings in all coordinates changed their barriers by about 20% of their mean, and lowered 5 by over 0.1 eV. In a small cell, VASP's HSE06 repeated 172 sums of the two relaxation energies to 0.3% of their mean in the wider gaps, and to 0.5% in the narrower. In one more it ended in another electronic state, and was 55% higher. A barrier that rests on an extended curve is rough. Searching 61 defects again, with three times the random moves, found a lower state at 7 of their 183 stable charges (4%).", "definitions": "Q is the mass-weighted distance along the straight line from the higher charge's minimum (x = 0) to the lower's (x = 1). A charge's relaxation energy is its energy at the other's structure above its own minimum. Its phonon energy is from the cell's curvature along Q about that minimum, and its Huang–Rhys factor counts the phonons in its relaxation. A barrier on the curves is the least classical energy at which the two states meet, with the carrier at its band's edge. Tunnelling or a crossing off the line can make a real activation energy far lower, and a repulsive centre's field adds to it. Marcus's is (released − λ)²/4λ, for the mean relaxation energy λ, where the two are within twofold. A capture is inverted if it releases more than the final charge's relaxation energy. Light's energies are vertical ones, between the level and that band's edge. They're given where they lie in the gap and both charges keep the carrier on the defect, and don't show that it glows. A width is at half height, for a Gaussian. It takes one vibration along the line for all those in the cell, and so is narrower than they would give wherever soft and stiff ones both take part. A cross-section is for direct capture by many phonons alone, into one final structure, and is the coefficient over √(3kT/m), with the density-of-states mass. It leaves out capture through excited or hydrogen-like states, other vibrations, Auger capture and light, so a real one can be far larger. The carrier is taken to be in its band, though many oxides trap holes by themselves. A host's atom between the sites, with an empty site beside it, has sometimes just swung aside by about 1 Å, with its bonds whole. A small v is a vacancy.", "notes_with_values_in_HSE06_unless_they_name_another_method": ["In this host HSE06 traps a hole with no defect, about 0.11 eV from its band's edge. So a defect binds one only by as much as its level is deeper than that.", "Some of these results are doubtful; see the notes after them."], "band_gap_eV": {"HSE06": 5.72, "DD-r²SCAN": 6.58, "HISS": 6.58, "r²SCAN": 4.59}, "level_above_valence_band_eV": {"HSE06": 0.69, "DD-r²SCAN": 1.19, "HISS": 1.24}, "distance_between_the_minima_u½Å": {"HSE06": 2.92, "DD-r²SCAN": 3.03, "HISS": 3.11}, "longest_move_of_an_atom_Å": {"HSE06": 0.25, "DD-r²SCAN": 0.26, "HISS": 0.27}, "part_of_each_relaxation_energy_from_ions_beyond_the_cell_eV": 0.28, "states": [{"charge": 0, "net_spin_μB": 1, "structure_in_HSE06": "One Ti lies on a 7-fold site of Hf, with 7 O at 1.88 to 2.27 Å. One In lies on a 7-fold site of Hf, with 7 O at 2.09 to 2.40 Å. Those two atoms are 3.39 Å apart.", "relaxation_is_a_rough_one_from_an_extended_curve_in": "HSE06, DD-r²SCAN and HISS", "relaxation_energy_eV": {"HSE06": 1.24, "DD-r²SCAN": 1.3, "HISS": 1.55}, "phonon_energy_meV": {"HSE06": 32, "DD-r²SCAN": 33, "HISS": 34}, "Huang_Rhys_factor": {"HSE06": 33.0, "DD-r²SCAN": 34.0, "HISS": 40.0}}, {"charge": -1, "net_spin_μB": 0, "structure_in_HSE06": "One Ti lies on a 7-fold site of Hf, with 7 O at 1.84 to 2.34 Å. One In lies on a 7-fold site of Hf, with 7 O at 2.09 to 2.40 Å. Those two atoms are 3.19 Å apart.", "relaxation_energy_eV": {"HSE06": 1.38, "DD-r²SCAN": 1.46, "HISS": 1.55}, "phonon_energy_meV": {"HSE06": 35, "DD-r²SCAN": 35, "HISS": 35}, "Huang_Rhys_factor": {"HSE06": 35.0, "DD-r²SCAN": 37.0, "HISS": 39.0}}], "electron_capture": {"reaction": "In_Hf–Ti_Hf(0) + e⁻ → In_Hf–Ti_Hf(-1)", "centre": "neutral", "energy_released_eV": {"HSE06": 5.03, "DD-r²SCAN": 5.39, "HISS": 5.33}, "barrier_on_the_curves_eV": {"HSE06": "over 2.5", "DD-r²SCAN": "over 2.5", "HISS": "over 2.5"}, "Marcus's_barrier_eV": {"HSE06": "over 2.5", "DD-r²SCAN": "over 2.5", "HISS": 2.31}, "emitted_light_eV": {"HSE06": 3.65, "DD-r²SCAN": 3.94, "HISS": 3.79}, "its_width_at_0_K_eV": {"HSE06": 0.57, "DD-r²SCAN": 0.57, "HISS": 0.58}, "doubts_on_the_cross_section": "In HSE06 the capture releases over three times its relaxation energy, where one vibration gives far too little, and other routes usually take over.", "direct_multiphonon_cross_section_at_300_K_cm²": {"HSE06": "under 1e-24", "DD-r²SCAN": "under 1e-24", "HISS": "under 1e-24"}, "in_HSE06": {"coupling_eV_per_u½Å": 0.0082, "coupling_taken_at": "In_Hf–Ti_Hf(0)", "Sommerfeld_factor_at_300_K": 1.0}}, "hole_capture": {"reaction": "In_Hf–Ti_Hf(-1) + h⁺ → In_Hf–Ti_Hf(0)", "centre": "attractive", "energy_released_eV": {"HSE06": 0.69, "DD-r²SCAN": 1.19, "HISS": 1.24}, "barrier_rests_on_an_extended_curve_in": "HSE06, DD-r²SCAN and HISS", "barrier_on_the_curves_eV": {"HSE06": 0.07, "DD-r²SCAN": 0.0, "HISS": 0.02}, "Marcus's_barrier_eV": {"HSE06": 0.07, "DD-r²SCAN": 0.01, "HISS": 0.02}, "absorbed_light_that_frees_the_carrier_eV": {"HSE06": 2.07, "DD-r²SCAN": 2.64, "HISS": 2.79}, "doubts_on_the_cross_section": "A value over 1.4e-14 cm² passes what s-wave scattering allows at 300 K, so it only shows that the capture is very fast.", "direct_multiphonon_cross_section_at_300_K_cm²": {"HSE06": 1.4e-13, "DD-r²SCAN": 1.6e-12, "HISS": 8.8e-13}, "its_range_among_the_hybrids_in_decades": 1.1, "in_HSE06": {"coupling_eV_per_u½Å": 0.06, "coupling_taken_at": "In_Hf–Ti_Hf(0)", "Sommerfeld_factor_at_300_K": 15.0, "coefficient_at_300_K_cm³_per_s": 9.4e-07, "cross_section_cm²": {"150 K": 1.5e-13, "450 K": 1.4e-13}, "its_activation_energy_near_300_K_eV": 0.0}}, "agreement_between_methods": {"the_level_lies": {"in the gap's lower half": "HSE06, DD-r²SCAN and HISS"}, "the_lower_barrier_on_the_curves_is": {"the hole's": "HSE06, DD-r²SCAN and HISS"}, "the_electron's_capture_is": {"inverted": "HSE06, DD-r²SCAN and HISS"}, "the_hole's_capture_is": {"not inverted": "HSE06, DD-r²SCAN and HISS"}, "range_of_λ_among_the_hybrids_as_percent_of_its_mean": 17}, "atoms_in_HSE06": {"orbital_that_takes_the_carrier": "By Löwdin's projections at x = 0.5 and one k-point, which can make like atoms differ, it has 62% on O4 (mostly p), 10% on O1 (mostly p) and 6% on O14 (mostly p), and 4% on the half of the atoms that is furthest from the defect.", "bonds_and_near_distances_that_change_most_Å_from_0_to_-1": ["O3–Ti1 1.992 → 2.200", "O4–Ti1 2.045 → 1.841", "O7–Ti1 2.108 → 2.300", "Hf1–O4 2.209 → 2.075", "O15–Hf1 2.136 → 2.247", "O11–Ti1 2.266 → 2.343"], "columns": "atom | place at x = 0, in Å from the defect's middle | move to x = 1, in Å | moments at x = 0 and 1, in μB | Bader charges likewise", "nearest_atoms": ["Ti1 | 1.26 -0.24 1.11 | -0.23 0.10 -0.03 | -0.01 0.00 | 2.42 2.42", "In1 | -1.26 0.24 -1.11 | -0.02 0.03 0.03 | 0.01 0.00 | 2.05 2.05", "O1 | 0.00 -1.46 1.79 | 0.01 -0.10 0.00 | 0.07 0.00 | -1.25 -1.29", "O2 | 0.52 -0.78 -0.66 | -0.02 0.02 -0.04 | 0.01 0.00 | -1.28 -1.28", "O3 | 2.73 -1.20 0.18 | -0.02 0.00 -0.04 | 0.00 0.00 | -1.35 -1.39", "O4 | -0.38 0.97 0.95 | -0.06 -0.02 -0.02 | 0.80 0.00 | -0.80 -1.25", "O5 | -0.15 1.87 -1.80 | 0.00 0.01 -0.03 | 0.01 0.00 | -1.33 -1.34", "O6 | 1.81 1.27 2.46 | -0.02 0.04 0.01 | 0.00 0.00 | -1.37 -1.39", "O7 | 2.29 -1.17 2.70 | -0.01 0.01 0.03 | 0.00 0.00 | -1.37 -1.39", "O8 | -2.00 -1.17 -2.54 | 0.00 0.01 0.01 | 0.00 0.00 | -1.38 -1.38", "O9 | -2.81 1.45 -0.04 | -0.05 -0.01 -0.03 | 0.01 0.00 | -1.40 -1.40", "O10 | -2.41 -1.25 0.13 | -0.02 -0.02 0.01 | 0.00 0.00 | -1.39 -1.39", "O11 | 2.21 1.42 -0.10 | 0.03 0.04 -0.02 | 0.02 0.00 | -1.38 -1.39", "O12 | -2.51 1.41 -2.79 | 0.00 0.01 -0.01 | 0.00 0.00 | -1.39 -1.40", "Hf1 | -1.81 2.54 1.56 | 0.09 -0.07 -0.04 | 0.01 0.00 | 2.77 2.77", "O13 | -1.04 1.84 3.42 | 0.01 0.01 0.01 | 0.01 0.00 | -1.35 -1.36", "O14 | -0.02 3.48 1.74 | -0.01 0.09 0.06 | 0.05 0.00 | -1.34 -1.36", "O15 | -2.83 4.02 2.72 | 0.00 0.00 0.00 | 0.00 0.00 | -1.41 -1.41"]}, "curves_in_HSE06": {"columns": "x | Q in u½Å | the cell's energy in eV above its own minimum, of In_Hf–Ti_Hf(0) | of In_Hf–Ti_Hf(-1). Brackets mark a point that the curve leaves out, as one charge's electrons are changing their state there or before it, and a dash one that wasn't obtained.", "points": ["-1.45 | -4.24 | 2.619 | 6.521", "-1.09 | -3.17 | 1.415 | 4.677", "-0.73 | -2.13 | 0.613 | 3.201", "-0.37 | -1.09 | 0.155 | 2.032", "0.00 | 0.00 | 0.000 | 1.096", "0.25 | 0.73 | 0.064 | 0.627", "0.50 | 1.46 | 0.242 | 0.285", "0.75 | 2.19 | (0.468) | 0.073", "1.00 | 2.92 | (0.550) | 0.000", "1.35 | 3.93 | (0.703) | 0.154", "1.68 | 4.90 | (1.149) | 0.621", "2.00 | 5.84 | (1.928) | 1.425", "2.32 | 6.77 | (3.108) | 2.631"]}, "host_crystal": {"primitive_cell_Å": ["5.1136 0.0000 -0.0068", "0.0000 5.1816 0.0000", "-0.8647 0.0000 5.2237"], "supercell_matrix": [[-1, 2, -1], [1, 2, 1], [2, -1, -1]], "nearest_image_Å": 12.4, "means_over_directions_in_r²SCAN": {"optical_permittivity": 4.55, "static_permittivity": 17.6, "mean_longitudinal_optical_phonon_meV": 83}, "masses_of_one_band_and_valley_in_HSE06": {"electron": {"density_of_states": 1.6, "harmonic_mean": 1.3}, "hole": {"density_of_states": 3.1, "harmonic_mean": 2.7}}}, "notes_on_the_results": {"notes_with_values_in_HSE06_unless_they_name_another_method": ["The search for starts, in HSE06 or r²SCAN, met a state well under its own lowest In_Hf–Ti_Hf(0), at this charge or another, in which the host had rearranged further or another defect had formed. That state wasn't taken as a start.", "This In_Hf–Ti_Hf(-1) lies 0.08 eV above the lowest that was found at that charge, and so is metastable. The level between the two charges' lowest states is at 0.62 eV from the valence band's edge.", "In r²SCAN a carrier spread over the cell on relaxing, so there are no values."]}, "run_times": ["HSE06 relaxation and search for lower electronic states in our DFT code, 4 runs (144 atoms): 33 to 58 s each on one H100.", "HSE06 in our DFT code: both charges' relaxations, the points of both curves, and the searches for lower electronic states (144 atoms): 283 s on one H100.", "HSE06 relaxation of the perfect supercell, and band edges in the primitive cell, in our DFT code (144 atoms): 19 s on one H200.", "HSE06 electron–phonon couplings with the band edges in our DFT code (144 atoms): 152 s on one H100.", "DD-r²SCAN in our DFT code: both charges' relaxations, the points of both curves, and the searches for lower electronic states (144 atoms): 362 s on one H100.", "DD-r²SCAN relaxation of the perfect supercell, and band edges in the primitive cell, in our DFT code (144 atoms): 17 s on one H200.", "HISS in our DFT code: both charges' relaxations, the points of both curves, and the searches for lower electronic states (144 atoms): 457 s on one H100.", "HISS relaxation of the perfect supercell, and band edges in the primitive cell, in our DFT code (144 atoms): 49 s on one H200.", "r²SCAN in our DFT code: both charges' relaxations, the points of both curves, and the searches for lower electronic states (144 atoms): 1,177 s on 32 vCPUs (Intel Xeon 6975P-C).", "r²SCAN relaxation of the perfect supercell, and band edges in the primitive cell, in our DFT code (144 atoms): 20 s on 32 vCPUs (AMD EPYC)."]}